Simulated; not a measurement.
{"molecule": "GeN", "what": "The cross section and rate for the ionisation of germanium mononitride by electrons, with its polarisability, in the gas", "formula": "GeN", "smiles": "[Ge]#N", "about": "Each species is calculated as one molecule in vacuum, in its lowest form found. Molecules are chosen to fill series, and some have never been made.", "series": ["The ions of diatomic nitrides, in the gas"], "method": {"structure": "The lowest form found of the neutral, a doublet, from starts that the learned potential OrbMol-v2 proposed. It was relaxed in ωB97X-D3(BJ), in PySCF.", "cross_section": "The binary-encounter-Bethe (BEB) model of Kim and Rudd (Phys. Rev. A 50, 3954), a formula with no fitted constant, on the binding and kinetic energies of Hartree–Fock orbitals from PySCF 2.15.1. Those are in def2-TZVP. The level with the largest share (78%) of the orbital that ωB97X-D3(BJ)'s ion lacks is moved to ωB97M-V's vertical ionisation energy, as is any that lies above that, and the others keep Hartree–Fock's energies, which are often too deep. The rates depend strongly on those levels, so they're rougher than the peak. It's the total over all the ions that a collision gives, but leaves out excitation followed by autoionisation. Orbitals of like energies are listed together. Atoms beyond Ne have that basis uncontracted, and SBKJC core potentials, after Huo and Kim (Chem. Phys. Lett. 319, 576). Ionisation from those cores is left out.", "on_G₀W₀'s_levels": "The same sum, on ωB97X-D3(BJ)'s orbitals in that basis, with their binding energies from PySCF's G₀W₀ (density-fitted, by analytic continuation), and with no level moved. Each estimates a band of the photoelectron spectrum, without spin–orbit coupling, though beyond about 20 eV a real band often breaks up into satellites. Levels that DFT puts deeper than 40 eV only keep DFT's energies, and are marked so. A level's make-up is Löwdin's, in the free atoms' orbitals. Each spin has levels of its own, which only roughly stand for the ion's multiplets.", "dipole_and_polarisability": "ωB97M-V without its VV10 term, in PySCF, with all electrons in x2c-TZVPPall and diffuse functions. The polarisability is the electronic part alone, from the dipole in small static fields."}, "checks_against_measurements": ["On 13 measured peak cross sections of main-group molecules (etchants, CO2 and halides of Si, Ga, Ge and Sn), BEB on Hartree–Fock's levels is off by a mean of 1.54 Å² (20.6%), and it misses the limits that were set beforehand (20% in values, 50% in their differences, and 85% of those with the right sign). Its mean signed error is -9.8%, and its largest is 3.71 Å². Its differences between related molecules are 38% off, and 10 of the 11 that are clearly not zero have the right sign. On those 13, BEB on G₀W₀'s levels is off by 22.7%, and misses the limits too. On 7 more (alcohols, oxides of nitrogen and C2H2), which are too few to judge, the two are off by 12.5% and 20.6%, or 16.1% and 19.5% with a rough value for SiMe4.", "The rates, and the cross sections away from the peak, aren't checked.", "On 240 measured photoelectron bands up to 20 eV, of 50 small closed-shell molecules with no metal (matched in order), G₀W₀ is off by a mean of 0.24 eV (1.6%) and at most 1.0 eV, which passes the limit of 3% that was set beforehand. On 58 measured first bands of closed shells, many with heavy atoms, G₀W₀ is off by a mean of 0.15 eV (1.3%) and at most 0.5 eV, which passes the limit of 3% that was set beforehand. Radicals' aren't checked.", "On 16 measured polarisabilities (of hydrides, halides, three metallocenes and OsO4), ωB97M-V is off by a mean of 0.31 Å³ (3.6%), which passes the limit of 6% that was set beforehand, as do its trends. It had no case like this one, so this counts as unchecked."], "doubts": ["Some of these results are doubtful; see the notes after them."], "vertical_ionisation_energy_eV": {"ωB97M-V": 9.54, "PBE0-D3(BJ)": 9.58, "r²SCAN-D4": 9.69, "B2GP-PLYP-D3(BJ)": 9.58, "CCSD(T)": 9.82}, "Hartree–Fock_orbitals_[binding_eV,kinetic_eV,electrons]": [[8.5, 13.5, 1, "moved to the ionisation energy"], [10.3, 30.7, 1], [10.9, 25.7, 1], [13.7, 44.2, 1], [14.2, 42.8, 1], [15.6, 27.1, 1], [16.2, 30.2, 1], [25.2, 43.0, 1], [30.8, 55.4, 1], [424.0, 602.3, 2]], "BEB_cross_section_Å²": {"10 eV": 0.0519, "12 eV": 0.456, "15 eV": 1.17, "20 eV": 2.38, "30 eV": 3.85, "50 eV": 4.85, "70 eV": 4.95, "100 eV": 4.68, "200 eV": 3.57, "500 eV": 2.04, "1000 eV": 1.22}, "its_peak": {"eV": 64, "Å²": 4.96}, "BEB_rate_coefficient_for_Maxwellian_electrons_m³_per_s": {"kT = 2 eV": {"value": 2.1e-16, "with_the_methods'_highest_and_lowest_ionisation_energies": [1.9e-16, 2.1e-16]}, "kT = 3 eV": {"value": 1.5e-15, "with_the_methods'_highest_and_lowest_ionisation_energies": [1.4e-15, 1.5e-15]}, "kT = 5 eV": {"value": 8.8e-15, "with_the_methods'_highest_and_lowest_ionisation_energies": [8.5e-15, 8.8e-15]}, "kT = 10 eV": {"value": 4e-14, "with_the_methods'_highest_and_lowest_ionisation_energies": [3.9e-14, 4e-14]}}, "on_G₀W₀'s_levels": {"G₀W₀_levels_[binding_eV,kinetic_eV,electrons,make-up]": [[9.6, 28.9, 1, "64% N 2p, 35% Ge 4p"], [9.8, 34.4, 1, "60% N 2p, 20% Ge 4p"], [10.3, 34.3, 2, "66% N 2p, 22% Ge 4p"], [11.4, 37.5, 1, "80% N 2p"], [14.6, 24.4, 1, "57% Ge 4s"], [15.0, 24.6, 1, "57% Ge 4s, 21% N 2p"], [22.6, 46.6, 1, "66% N 2s"], [24.1, 50.1, 1, "70% N 2s"], [392.4, 601.6, 2, "100% N 1s", "DFT's"]], "BEB_cross_section_Å²": {"10 eV": 0.0412, "12 eV": 0.567, "15 eV": 1.46, "20 eV": 2.85, "30 eV": 4.49, "50 eV": 5.6, "70 eV": 5.69, "100 eV": 5.37, "200 eV": 4.09, "500 eV": 2.32, "1000 eV": 1.39}, "its_peak": {"eV": 63, "Å²": 5.71}, "BEB_rate_coefficient_for_Maxwellian_electrons_m³_per_s": {"kT = 2 eV": 2.6e-16, "kT = 3 eV": 1.9e-15, "kT = 5 eV": 1.1e-14, "kT = 10 eV": 4.8e-14}, "agreement": "Its first level, at 9.62 eV, is 1% above ωB97M-V's vertical ionisation energy. Its peak is 15% above that on Hartree–Fock's levels, and its rate at kT = 3 eV is 23% above theirs."}, "in_ωB97M-V": {"dipole_moment_D": 3.2, "mean_polarisability_Å³": 9.3}, "atoms_in_ωB97X-D3(BJ)_Å": "Ge 0.000 0.000 0.000; N -1.713 -0.224 0.053", "notes_on_the_results": {"doubts": ["In the reference determinant of B2GP-PLYP-D3(BJ), GeN is a mixture of spins (⟨S²⟩ is 0.95, against 0.75 for a pure doublet), which makes B2GP-PLYP-D3(BJ) less sure.", "In r²SCAN-D4, GeN⁺ at the neutral's structure slid away from the electronic state that it started in."]}, "run_times": ["ωB97X-D3(BJ) relaxations of a neutral species, with its vibrations, and its single points in four functionals and with spin–orbit coupling, and its ions at that structure, its Hartree–Fock orbitals and its dipole in small fields, in PySCF (2 atoms): 114 s on 4 vCPUs (AMD EPYC).", "ωB97X-D3(BJ) single points of a neutral and its cation, with the neutral's Hartree–Fock orbitals and G0W0 levels, in PySCF (2 atoms): 22 s on 4 vCPUs (AMD EPYC)."]}